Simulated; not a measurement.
{"formula": "AgAlS2", "space_group": "I-42d", "property": "Seebeck coefficient against doping and temperature", "of": {"carriers": "electrons"}, "method": {"name": "Boltzmann equation at a constant relaxation time, on r²SCAN's bands with spin–orbit coupling", "program": "The DFT code and BoltzTraP2 26.3.1", "known_error": "In our only tests with gaps over 1 eV in r²SCAN, on three oxides and TiCoSb, whose gaps reach 2.2 eV, it fell short of all 14 measured coefficients, typically by a third."}, "notes": ["BoltzTraP2 interpolated the bands from 127 k-points that symmetry leaves distinct, and misses further points near the edges by about 1 meV.", "Each mass is that of one parabolic band with as many electrons and the same conductivity or Seebeck coefficient.", "The values without an axis are for grains of all orientations side by side.", "While one sign of carrier conducts, the coefficient depends on how the relaxation time changes with energy, and not on its length. The second set of values has scattering in proportion to the density of states, which in doped crystals missed measurements by more, nearly always falling short, and sometimes had the wrong sign.", "The highest power factor is sought among the dopings of 10¹⁷ to 10²¹ per cm³ that give the coefficient the carriers' own sign, and leave the Fermi level within 0.5 eV of the gap.", "Doping only moves the Fermi level in the static crystal's bands, which is crude at 10²¹ per cm³. Phonon drag and polarons are left out, and whether the crystal can be so doped or so heated isn't calculated.", "The remaining notes are on the crystal's structure and ground state.", "r²SCAN puts Cu's and Ag's filled d levels too high, so such a compound's gap is typically 0.6 to 1.1 eV too narrow, and can close."], "caution": "Some of these results are doubtful; see the notes after them.", "structure": {"cell": {"a": 5.731, "c": 10.342}, "sites": [["Ag", "4a", 0, 0, 0], ["Al", "4b", 0, 0, 0.5], ["S", "8d", 0.2952, 0.25, 0.125]], "relaxed_in": "r²SCAN", "starting_structure": "a measured one from the Crystallography Open Database"}, "values": {"net_doping_per_cm3": [1e+18, 1e+19, 1e+20, 1e+21], "seebeck_coefficient_microvolt_per_K": {"300 K": [-314, -136, -36, null], "600 K": [-404, -214, -71, null], "900 K": [-459, -265, -104, null]}, "seebeck_coefficient_with_scattering_by_density_of_states_microvolt_per_K": {"300 K": [-264, -98, -18, null], "600 K": [-352, -166, -38, null], "900 K": [-404, -212, -58, null]}, "seebeck_coefficient_by_axis_microvolt_per_K": {"a": {"300 K": [-314, -136, -37, null], "600 K": [-404, -214, -72, null], "900 K": [-459, -266, -104, null]}, "c": {"300 K": [-313, -136, -36, null], "600 K": [-403, -213, -71, null], "900 K": [-458, -264, -102, null]}}, "conductivity_over_relaxation_time_1e18_per_ohm_m_s": {"300 K": [0.11, 1.1, 9.4, null], "600 K": [0.11, 1.0, 9.2, null], "900 K": [0.1, 1.0, 8.9, null]}, "conductivity_over_relaxation_time_by_axis_1e18_per_ohm_m_s": {"a": {"300 K": [0.11, 1.1, 9.3, null], "600 K": [0.11, 1.0, 9.2, null], "900 K": [0.1, 0.99, 8.9, null]}, "c": {"300 K": [0.11, 1.1, 9.4, null], "600 K": [0.11, 1.1, 9.2, null], "900 K": [0.1, 1.0, 8.9, null]}}, "fermi_level_above_the_conduction_band_bottom_eV": {"300 K": [-0.03, 0.06, 0.29, null], "600 K": [-0.11, 0.02, 0.28, null], "900 K": [-0.22, -0.03, 0.26, null]}, "conductivity_mass_in_electron_masses": {"300 K": [0.25, 0.26, 0.3, null], "600 K": [0.27, 0.27, 0.31, null], "900 K": [0.28, 0.28, 0.32, null]}, "seebeck_mass_in_electron_masses": {"300 K": [0.24, 0.25, 0.26, null], "600 K": [0.25, 0.25, 0.26, null], "900 K": [0.25, 0.26, 0.27, null]}, "highest_power_factor_over_relaxation_time_1e10_W_per_m_K2_s": {"300 K": 2.0, "600 K": 5.5, "900 K": 9.9}, "doping_at_that_power_factor_per_cm3": {"300 K": 1e+19, "600 K": 3e+19, "900 K": 6e+19}, "seebeck_coefficient_at_that_power_factor_microvolt_per_K": {"300 K": -131, "600 K": -137, "900 K": -135}, "gap_of_these_bands_eV": 2.49}, "ground_state": {"method": "r²SCAN", "program": "dft", "energy_above_hull_meV_per_atom": 0, "magnetic_order": "none"}, "notes_on_the_results": {"notes": ["The bands have a gap of 2.49 eV, against a gap of 2.51 eV without spin–orbit coupling.", "Within 0.3 eV of their bottom, the conduction bands have minima at Γ (one valley).", "A null Seebeck coefficient at one doping is where the Fermi level would lie over 0.5 eV beyond the gap, which wasn't calculated."]}, "run_times": {"this_property": ["r²SCAN+SOC single point with band energies, 3 runs (8 atoms, 75 k-points): from 11 s (bands at 30 k-points) to 23 s (bands at 25 k-points) on 16 vCPUs, summing to 53 s.", "BoltzTraP2, band interpolation and Boltzmann transport (8 atoms, 14 bands, 127 irreducible k-points): 8 s on 4 vCPUs (AMD EPYC).", "BoltzTraP2, band interpolation and search for valleys (8 atoms, 14 bands, 127 irreducible k-points): 3 s on 4 vCPUs (AMD EPYC).", "Together these used 15 vCPU-minutes."]}}